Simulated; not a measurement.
{"film": "amorphous In₂O₃", "defect": "an oxygen vacancy", "method": "Plane-wave PAW DFT in VASP 6.6.1, with the potentials In_d, Ga_d_GW, Zn, O and H, at 450 eV, in a periodic amorphous cell of about 72 metal atoms, made self-consistent at the one k-point (¼, ¼, ¼). Each run begins with a rough one in PBEsol, which in a charged cell gives a BRMIX warning, as it starts from neutral atoms. Every run is a single point at a structure that r²SCAN relaxed in our DFT code, in a cell that a learned potential had quenched. A defect's structure is a minimum from a search about one site. It needn't be the lowest there, nor its charge the stable one. The cell has one defect for about 100 O, and a uniform background cancels any charge. Its O are matched to the perfect film's by the least movement, which also names any vacant site, and a distance from the defect is from the nearest of that site and its H. r²SCAN and LAK are meta-GGAs, and HSE06 is a screened hybrid. A shift is a core electron's binding energy, as XPS sees it, less its element's mean in the perfect cell. An initial-state shift has no hole, and is that of the depth of r²SCAN's 1s level, for the metals too. A shift with the hole comes from the cost in total energy of taking an electron from one atom's O 1s, In 3d, Ga 2p or Zn 2p shell and out of the cell, while the valence electrons relax, without spin, and the atoms and the other core electrons are held. That cost less the 1s level's depth is set against its mean over eight O, or two atoms of that metal, drawn at random from the perfect cell, and the difference is added to the initial-state shift. A defect's cell is aligned with the perfect one on the levels of the half of the atoms that lie furthest from the defect. The atoms described are any hydroxyl's O, the nearest metal to any H on metal and, where electrons are trapped, the nearby metal or pair of metals whose spheres gain most s electrons in r²SCAN. Beside an H, those must also match the metals that hold the electrons in our DFT code. If that leaves no O or no metal, the most changed one is added, which is that within 4 Å whose 1s level the defect moves most, up or down. In, Ga and Zn count as bonded to O within 2.65, 2.35 and 2.5 Å, and to H within 2.45, 2.2 and 2.25, and H to O within 1.3.", "film's_making": "The film is modelled by 7 cubic, periodic and stoichiometric cells of 180 atoms, with no surface and no hydrogen of their own. A learned potential cooled each from a melt, at 30 K/ps from 1,900 to 700 K, at no pressure. Most compositions were cooled more slowly, but those like this one then tend to crystallise. 5 more of this film's cells were dropped for beginning to crystallise. r²SCAN relaxed the cells to zero pressure, though a cube keeps a shear stress of about 1 GPa, and aged them: it put a vacancy (neutral, and +2) or a proton at each O, or a hydride beside each metal atom, relaxed, undid that and relaxed again, and kept any form that was over 0.04 eV lower with no O–O or metal–metal bond. A wider search can still find lower ones. A sputtered or ALD film isn't made so, and its structure may differ.", "known_errors": "An initial-state shift can have the wrong sign beside a defect: in our first 450 or so defects, r²SCAN's hole added 0.4 to 1.0 eV at a hydroxyl, and took 0.3 to 1.0 eV from a metal with trapped electrons, 0.2 ± 0.1 from a hydride's metal and 0.1 ± 0.2 from an O beside a vacancy. Beside a charged defect that was alone, with no free carriers, the shifts would be roughly 0.2 eV higher for each positive charge and lower for each negative one, which can be 100% of them, and that isn't added. The few drawn atoms leave the zero of the shifts with a hole unsure by about 0.04 eV, or 8% of a shift of 0.5 eV. In five defects' cells, a cutoff of 600 eV or four k-points moved r²SCAN's shifts by at most 0.01 eV, or 2% of their mean size. Between gases, such shifts were within about 5% of those of PySCF with all electrons, though each metal had only two or three gases. No larger cell was tried, and no second code has repeated a film.", "lab_check": "Against hydroxyls' measured O 1s shifts in eight crystalline hydroxides and oxyhydroxides, r²SCAN's were 14% (0.16 eV) off on average, mostly too small, which passes our bar of 25%. LAK's and HSE06's were 12% off. In amorphous InGaZnO₄, ZnGa₂O₄ and ZnAl₂O₄, seven separations of O 1s from a metal's line, less the same in that metal's own oxide, were 92% (0.23 eV) off in r²SCAN, which misses that bar, though the sources themselves scatter by 0.1 to 0.3 eV. The shifts of metal–metal bonds in GaSe and InSe had the right sign and were 33% too small, but are too few for a test. No shift at a vacancy or a hydride was checked.", "series": "XPS shifts: oxygen vacancies in amorphous In₂O₃", "cell": {"name": "cell 6, site 162", "atoms_with_no_defect": "In72 O108", "side_Å": 13.45, "film's_density_g/cm³": 6.77}, "charge": "0", "metals_about_the_vacant_site_in_the_perfect_film": "In4", "atoms_within_4_Å_of_the_defect_or_described_below,_by_their_numbers_in_this_cell,_xyz_in_Å": "the vacant site: 0.00 0.00 0.00; In 53: 1.17 -0.69 -1.28; In 18: -1.55 0.20 -1.44; In 17: -1.21 -1.45 1.32; O 157: 2.70 0.49 -0.14; In 40: 1.73 1.59 1.56; O 100: 0.60 -2.41 1.51; O 105: -2.47 -1.63 -0.40; O 90: -2.43 1.77 -0.30; O 122: 1.08 0.07 2.87; O 112: -2.04 0.14 2.35; O 162: -0.13 2.31 2.12; O 124: -0.74 1.96 -2.48; O 151: -0.67 -0.95 -3.06; O 132: 1.75 0.05 -3.19; O 120: 1.97 -2.50 -2.04; O 136: 2.05 3.35 0.24; In 50: -0.62 1.01 3.76", "about_this_form": ["This form is a minimum in r²SCAN, but not in HSE06. Relaxing it in HSE06 in our DFT code led to another structure, with a move of 0.8 Å and a formation energy about 0.1 eV lower. All values here, HSE06's included, are at r²SCAN's structure.", "In r²SCAN this form's highest filled level lies over the conduction edge or within 0.3 eV of it, so in a larger cell the band may take its electrons."], "atoms": [{"line": "O 1s of atom 100", "is": "the most changed O within 4 Å", "neighbours_(and_how_many_O_each_metal_has)": "In at 2.05 Å (4 O), In at 2.09 Å (5 O), In at 2.10 Å (6 O)", "from_the_defect_Å": 2.91, "in_the_perfect_film": "In at 2.05 Å (5 O), In at 2.07 Å (5 O), In at 2.09 Å (6 O)", "moved_from_there_Å": 0.16, "initial-state_shift_in_r²SCAN_eV": -0.09, "of_which_the_change_from_the_perfect_film_eV": 0.41, "shift_with_the_hole_eV": {"r²SCAN": -0.2, "LAK": -0.24, "HSE06": -0.24}}, {"line": "In 3d of atom 53", "is": "a metal with a share of the trapped electrons", "neighbours": "O at 2.12, 2.13, 2.24 and 2.57 Å; nearest metal In at 2.86 Å", "from_the_defect_Å": 1.87, "in_the_perfect_film": "O at 2.06, 2.06, 2.06, 2.21 and 2.36 Å; nearest metal In at 3.10 Å", "moved_from_there_Å": 0.19, "s_electrons_gained_in_r²SCAN": 0.13, "initial-state_shift_in_r²SCAN_eV": 0.46, "of_which_the_change_from_the_perfect_film_eV": 0.1, "shift_with_the_hole_eV": {"r²SCAN": -0.31, "LAK": -0.34, "HSE06": -0.36}}, {"line": "In 3d of atom 18", "is": "a metal with a share of the trapped electrons", "neighbours": "O at 2.14, 2.16, 2.19, 2.22 and 2.29 Å; nearest metal In at 2.86 Å", "from_the_defect_Å": 2.12, "in_the_perfect_film": "O at 2.13, 2.16, 2.16, 2.19, 2.19 and 2.32 Å; nearest metal In at 3.10 Å", "moved_from_there_Å": 0.23, "s_electrons_gained_in_r²SCAN": 0.05, "initial-state_shift_in_r²SCAN_eV": 0.29, "of_which_the_change_from_the_perfect_film_eV": 0.22, "shift_with_the_hole_eV": {"r²SCAN": -0.2, "LAK": -0.25, "HSE06": -0.26}}], "other_atoms_within_4_Å": {"columns": "the atom (and its neighbours), its distance from the defect in Å, its initial-state shift in r²SCAN, and the change in that from the perfect film, in eV", "rows": ["In 17 (4 O, was 5 O) 2.30 0.30 0.42", "O 157 (In4) 2.74 0.70 -0.04", "In 40 (5 O, was 6 O) 2.82 -0.06 -0.03", "O 105 (In4) 2.98 0.64 0.18", "O 90 (In3, was In4) 3.02 0.03 -0.26", "O 122 (In3) 3.06 -0.61 0.02", "O 112 (In4) 3.11 -0.18 0.15", "O 162 (In3) 3.14 -0.61 0.09", "O 124 (In4) 3.24 0.14 -0.05", "O 151 (In4) 3.27 -0.38 -0.13", "O 132 (In4) 3.64 -0.38 -0.22", "O 120 (In4) 3.78 0.27 -0.22", "O 136 (In3, was In4) 3.94 0.28 -0.09", "In 50 (6 O) 3.95 -0.45 0.12"]}, "initial-state_shifts_in_r²SCAN_of_the_cell's_107_O": {"mean_change_from_the_perfect_film_of_the_12_within_4_Å_eV": -0.01, "greatest_eV": {"here": 0.7, "at_the_same_sites_in_the_perfect_film": 0.74}, "number_over_+0.8_eV": {"here": 0, "at_the_same_sites_in_the_perfect_film": 0}}, "mean_seconds_for_one_hole_on_16_vCPUs,_with_the_last_two_starting_from_r²SCAN's_orbitals": {"the start in PBEsol": 239, "r²SCAN": 365, "LAK": 509, "HSE06": 2219}, "run_times": ["r²SCAN ground state, with core levels and field gradients, in VASP, 2 runs (179 to 180 atoms): 550 to 815 s each on 16 vCPUs (AMD EPYC).", "single points with a core hole in r²SCAN, then LAK, then HSE06, in VASP, 3 runs (179 atoms): 2,539 to 3,940 s each on 16 vCPUs (AMD EPYC, Intel Xeon).", "LAK ground state, with core levels and field gradients, in VASP (179 atoms): 816 s on 16 vCPUs (AMD EPYC).", "HSE06 ground state, with core levels and field gradients, in VASP (179 atoms): 3,488 s on 16 vCPUs (AMD EPYC)."]}